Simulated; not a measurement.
{"formula": "MnN2O2", "space_group": "P2_1/m", "property": "magnetic ground state among collinear orders", "method": {"name": "r²SCAN+rVV10", "program": "dft", "known_error": "On insulators without a U in our tests, it told rightly whether a magnet has a net moment or is an antiferromagnet in 124 of 135, missed measured ordered moments by 0.4 μB on average, and gave an order to 9 of 22 that really have none. Its competing phases and elements may have used any of our builds. Put on one zero, their energies agreed within 0.13 meV per atom in nine of ten, but about one magnetic run in fifty ended in another state."}, "notes": ["The moments are spins alone, and a site's is that within a sphere whose radius is about 0.4 of its atom's shortest bond.", "Without a U, the gap in r²SCAN+rVV10 of a compound with moments on an open d shell can be several times too narrow."], "caution": "Some of these results are doubtful; see the notes after them.", "structure": {"cell": {"a": 4.908, "b": 2.889, "c": 10.897, "beta": 91.15}, "sites": [["Mn", "2e", 0.2502, 0.25, 0.0006], ["N", "2e", 0.2474, 0.25, 0.4358], ["N", "2e", 0.2506, 0.25, 0.3356], ["O", "2e", 0.5895, 0.25, 0.0864], ["O", "2e", 0.913, 0.25, 0.9133]], "relaxed_in": "r²SCAN+rVV10", "starting_structure": "a calculated one from the Alexandria database"}, "values": {"magnetic_order": "antiferromagnetic", "kind_of_order_is_decided_in_this_method": false, "net_moment_μB_per_formula_unit": 0.0, "site_moments_μB": {"Mn": [2.55, -2.55]}, "list_of_orders_from_another_structure_or_filling": [{"order": "parallel spins", "energy_meV_per_magnetic_atom": 0}, {"order": "spins opposed in none of the Mn–Mn pairs at 2.85 Å, none at 2.89 Å and all at 10.90 Å", "energy_meV_per_magnetic_atom": 0.0}, {"order": "the ground state's order (spins opposed in half of the Mn–Mn pairs at 2.85 Å, none at 2.89 Å and none at 10.90 Å)", "energy_meV_per_magnetic_atom": 0.1}, {"order": "spins opposed in half of the Mn–Mn pairs at 2.85 Å, all at 2.89 Å and none at 10.90 Å", "energy_meV_per_magnetic_atom": 15.4}, {"order": "spins opposed in all of the Mn–Mn pairs at 2.85 Å, none at 2.89 Å and none at 10.90 Å", "energy_meV_per_magnetic_atom": 16.5}]}, "ground_state": {"method": "r²SCAN+rVV10", "program": "dft", "energy_above_hull_meV_per_atom": 96}, "notes_on_the_results": {"notes": ["By their coarse meshes of k-points, the list's energies can be several meV off.", "The runs in the list of orders had another structure, spin state or filling of the orbitals than the ground state, so their energies don't measure the coupling of its spins.", "The crystal's relaxation began in space group C2/m with 5 atoms in the primitive cell, and didn't keep that symmetry.", "The magnetic order is undecided, since the lowest states are too close to rank with confidence. One of them has a net moment of 3.0 μB per formula unit, and the values are for another. Spins are opposed in half of the Mn–Mn pairs at 2.85 Å and in none at 2.89 Å. The spins form (100) layers 2.5 Å apart, two up and two down.", "This is the lowest state found from 17 collinear starts. The list's distances and energies, per Mn, are from rougher runs with fewer k-points, on one structure from earlier in the search, far from the final one. With the two compared states relaxed and with the full k-points, this state lies 0.4 meV per Mn below parallel spins. The gap depends on the order: in r²SCAN+rVV10 and on the same k-points, another state, with a net moment of 3.0 μB per formula unit, has a gap that is 0.35 eV narrower.", "Parallel spins gain 91 meV per Mn by a distortion that changes the crystal's symmetry, to which an opposed order led, and the comparison allows for that."]}}